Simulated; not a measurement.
{"formula": "Mn2AlB2", "space_group": "Cmmm", "property": "core-level shift in X-ray photoemission", "of": {"line": "B 1s", "reference": "ZrB₂, in space group 191"}, "method": {"name": "r²SCAN without spin–orbit coupling, with a core electron lifted to the Fermi level on one atom in a supercell of 60 atoms, and the valence electrons relaxed (ΔSCF). Our own script subtracts the reference crystal's result", "program": "VASP 6.6.1", "known_error": "Our only tests on magnets were ten lines of Fe, Co, Ni, NiO, Co₃Sn₂S₂, CuBi₂O₄ and VN (to which r²SCAN gives moments), of which divalent Cu's lay 1.5 eV below the measured one, and the others from 0.7 below to 0.4 above, while in ionic oxides without moments most lines were about 1 eV too high."}, "notes": ["The spins were started in the crystal's antiferromagnetic order. The reference, ZrB₂, is calculated with no moments allowed, so any shift includes what the moments themselves do.", "A positive shift is a higher binding energy than the reference's. The initial-state part is from the level's depth in the ground state, and the screening part is positive where the hole is screened less well than in the reference. Satellites, vibrations and surfaces are left out.", "The level's depth is from the crystal's own cell, and the screening part from two runs of the supercell with the same settings, with the hole and without. There the hole's atom is a species of its own, and the others may have softer PAW files.", "The reference was calculated at its measured structure.", "The remaining notes are on the crystal's structure and ground state.", "r²SCAN can give a metal moments that are too large, or that the real one lacks, and can choose the wrong order."], "values": {"binding_energy_from_the_fermi_level_eV": 187.68, "binding_energy_shift_eV": -0.22, "initial_state_part_eV": -0.05, "screening_part_eV": -0.17, "counted_from": "the Fermi level", "reference_counted_from": "the Fermi level"}, "structure": {"cell": {"a": 2.965, "b": 11.079, "c": 2.921}, "sites": [["Mn", "4i", 0, 0.1442, 0], ["Al", "2c", 0.5, 0, 0.5], ["B", "4j", 0, 0.2924, 0.5]], "relaxed_in": "r²SCAN", "starting_structure": "a measured one from the Crystallography Open Database"}, "ground_state": {"method": "r²SCAN", "program": "our DFT code", "energy_above_hull_meV_per_atom": 0, "magnetic_order": "antiferromagnetic"}, "run_times": {"this_property": ["VASP, r²SCAN ground state with its core levels, 2 runs: 29 s (3 atoms, 8,379 k-points) and 7.3 min (10 atoms, 1,120 k-points, spin-polarised) on 16 vCPUs (AMD EPYC).", "VASP, r²SCAN ΔSCF core-level binding energy from a ground state and a core-hole run, 2 runs: 12 min (81 atoms, 48 k-points) and 22 min (60 atoms, 45 k-points, spin-polarised) on 16 vCPUs.", "Together these used 11 vCPU-hours.", "Its runs, timed or not, include those on its reference."]}}